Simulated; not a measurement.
{"formula": "KHg2AuBr8", "space_group": "P-1", "property": "electric field gradients and quadrupole couplings", "method": {"name": "r²SCAN+rVV10", "program": "dft", "known_error": "These runs use's own PAW data, which differ from the ground state's."}, "notes": ["The gradients are for atoms at rest. Vzz is the tensor's principal value of largest size. A coupling is the size of eQVzz/h, for the isotope's tabulated quadrupole moment Q (Stone, IAEA, INDC(NDS)-0833, 2021). A site's number counts its element's sites in the structure's order.", "Spin–orbit coupling is left out, which can move the gradients at and beside Hg and Au. In our tests it moved some heavy elements' by next to nothing, and Bi's in Bi₂Se₃ by over half.", "We haven't compared a gradient at Hg with measurement, so the known error doesn't cover it.", "The remaining notes are on the crystal's structure and ground state.", "In our tests on compounds of Rh, Ir, Pd, Pt or Au with oxygen or a halogen, the gap in r²SCAN+rVV10 was typically 30 to 50% narrower than HSE06's, which may itself be too wide."], "caution": "Some of these results are doubtful; see the notes after them.", "structure": {"cell": {"a": 6.696, "b": 7.631, "c": 8.588, "alpha": 86.08, "beta": 65.03, "gamma": 87.94}, "sites": [["K", "1a", 0, 0, 0], ["Hg", "2i", 0.486, 0.5226, 0.264], ["Au", "1b", 0, 0, 0.5], ["Br", "2i", 0.2344, 0.8628, 0.6304], ["Br", "2i", 0.2844, 0.9083, 0.2234], ["Br", "2i", 0.2261, 0.3795, 0.5348], ["Br", "2i", 0.2378, 0.3797, 1.023]], "relaxed_in": "r²SCAN+rVV10", "starting_structure": "a calculated one from the Alexandria database"}, "values": {"sites": {"K": {"Vzz_1e21_V_per_m2": -2.53, "asymmetry": 0.24, "isotope": "39K", "quadrupole_coupling_size_MHz": 3.69, "highest_NQR_line_MHz": 1.86}, "Hg": {"Vzz_1e21_V_per_m2": -53.1, "asymmetry": 0.11, "isotope": "201Hg", "quadrupole_coupling_size_MHz": 497, "highest_NQR_line_MHz": 249}, "Au": {"Vzz_1e21_V_per_m2": -5.19, "asymmetry": 0.85, "Vzz_axis": "at 85° to its shortest bond (to Br)", "isotope": "197Au", "quadrupole_coupling_size_MHz": 68.7, "highest_NQR_line_MHz": 38.3}, "Br1": {"Vzz_1e21_V_per_m2": 61.6, "asymmetry": 0.04, "isotope": "79Br", "quadrupole_coupling_size_MHz": 460, "highest_NQR_line_MHz": 230}, "Br2": {"Vzz_1e21_V_per_m2": 56.1, "asymmetry": 0.1, "isotope": "79Br", "quadrupole_coupling_size_MHz": 419, "highest_NQR_line_MHz": 210}, "Br3": {"Vzz_1e21_V_per_m2": 50.9, "asymmetry": 0.22, "isotope": "79Br", "quadrupole_coupling_size_MHz": 380, "highest_NQR_line_MHz": 192}, "Br4": {"Vzz_1e21_V_per_m2": 49.0, "asymmetry": 0.15, "isotope": "79Br", "quadrupole_coupling_size_MHz": 366, "highest_NQR_line_MHz": 183}}}, "ground_state": {"method": "r²SCAN+rVV10", "program": "dft", "energy_above_hull_meV_per_atom": 55, "magnetic_order": "none"}, "notes_on_the_results": {"notes": ["By Löwdin's projections in the DFT code, Au's d orbitals hold 9.36 electrons, and dxy + dx²−y² − (dxz + dyz)/2 − dz² is −0.52, with z along the axis of Vzz. These counts move charge from anions to cations, so they compare only between sites with like neighbours, and to about 0.03 electron. A positive imbalance makes Vzz more positive, but uneven p orbitals, which aren't counted, often outweigh it.", "The gradient at Au is less sure than the known error says. Those of linear gold(I) were 11 to 38% too small, and those of square-planar gold(III) up to 1.9 mm/s off, most of all where the measured one is near zero.", "Where the asymmetry is near 1, Vzz's sign and axis say little.", "The remaining notes are on the crystal's structure and ground state.", "The crystal's relaxation moved far from the starting structure."]}, "run_times": {"this_property": ["r²SCAN+rVV10 single point with electric field gradients (12 atoms, 120 k-points): 72 s on 4 vCPUs (Intel Xeon).", "r²SCAN+rVV10 single point (12 atoms, 120 k-points): 22 s on 16 vCPUs (Intel Xeon).", "Together these used 11 vCPU-minutes."]}}